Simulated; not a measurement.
{"fragment": "RuO(Me-amd)", "formula": "RuC4H9N2O", "abbreviations": {"Me-amd": "N,N'-dimethylacetamidinate, C4H9N2"}, "face": "Ru(10-11)", "about": "Part of a network of reactions for the thermal atomic layer deposition of Ru on itself. The slab was cut from the crystal at rev-vdW-DF2's lattice (a = 2.711, c = 4.276 Å), and is 6.5 Å thick, with its lowest 50% of atoms held. In rev-vdW-DF2 its surface energy is 10% above that of the lowest face that was tried, (0001). In rev-vdW-DF2's tests of this slab with Cl, CO and an adatom, a finer k-mesh than the energies' moved an energy of adsorption by up to 0.02 eV (1.0%), a wider cell (where the site was the same) by 0.008 eV (0.4%), and more held layers by 0.09 eV (4.8%), where the percentages are of those energies' mean size.", "method": "Plane-wave PAW DFT. rev-vdW-DF2 made the structures and vibrations, from starts that learned potentials proposed, and r²SCAN+rVV10, optB88-vdW and RPBE are single points on those structures. optB88-vdW is close kin to rev-vdW-DF2, so their agreement shows little, and RPBE has no dispersion, so it binds large fragments too weakly. A star marks what is adsorbed. Each fragment is alone in its cell on a clean face, where a film that grows is crowded and rough. Energies are electronic, with no zero-point energy unless they say so. The slab is Ru56, with its lowest 28 atoms held, in a cell of 0.93 nm² by 25 Å, with a dipole correction. Its k-mesh is 2×2 shifted for structures and 3×3 for energies, which are extrapolated from a Gaussian smearing of 0.2 eV. Each energy had a search for lower electronic states. rev-vdW-DF2's also tested for a magnet, and the other methods have spin only where it found one. Free molecules and solids were relaxed in rev-vdW-DF2 too, in cells and meshes of their own, and each method has one cutoff for them and the slab. Atoms count as bonded within 1.22 times the sum of their covalent radii plus 0.1 Å, and hollows of different stacking aren't told apart. Wavenumbers are with the slab held still, so by the reduced mass the stretch of a bond to one of its atoms is too low, by up to about half where that atom is much the lighter.", "search": "The learned potential PET-MAD relaxed 112 starts, which were made by docking it at random sites. It then tried 96 changes to the lowest. Another learned potential relaxed 144 more starts. DFT relaxed 5 of the proposed structures.", "known_errors": ["Against 9 binding energies of H, O and small molecules on Ru, Rh and Ir, derived from measurements, the mean absolute error was 0.33 eV (29% of the mean size) in rev-vdW-DF2, 0.49 (43%) in r²SCAN+rVV10, 0.33 (29%) in optB88-vdW and 0.29 (25%) in RPBE. In rev-vdW-DF2, all of them were too strong. RPBE's error is mostly that of NH₃ and two alkanes, which it binds too weakly or not at all. In rev-vdW-DF2, 7 differences between them of over 0.2 eV (0.61 on average) were 25% off, and 100% had the right sign. So rev-vdW-DF2 missed our pass mark (0.2 eV and 25%, with differences under 50% off and 85% right in sign). Trends between faces are barely tested. No measured case had a halogen, a precursor or a large ligand, or was on Mo or a compound.", "In all 26 whole reactions that were checked against tabulated enthalpies (of metal halides, carbonyls and RuO₄), all four methods put the way from the gaseous precursor to the film too far uphill, by a mean 1.6 to 1.9 eV a molecule (47% to 57% of the mean size). Their spread doesn't show this error, and how it's shared among the steps is unknown.", "A random 75 early fragments were searched again, about three times as hard and from another seed. In rev-vdW-DF2 that found a state over 0.1 eV lower (3% of a mean formation energy) in 6 of them, by at most 0.8 eV. The larger ones among them had had about 50 to 65 starts on PET-MAD, where later ones have 112."], "first_starts_that_became_something_else_on_PET-MAD": {"RuO* + Me-amd*": 2, "RuHO(CH3NC(CH3)NCH2)*": 1}, "formation_energy_eV": {"reaction": "Ru(solid) + 4 CH4(g) + 2 NH3(g) + H2O(g) → RuO(Me-amd)* + 7.5 H2(g)", "rev-vdW-DF2": 2.4, "r²SCAN+rVV10": 2.71, "optB88-vdW": 2.29, "RPBE": 5.41, "range": "3.12 eV, 97% of their mean size (0.42 eV without RPBE)", "signs": "agree"}, "in_rev-vdW-DF2": {"bonded": "Ru to 4 Ru; N to 2 Ru; C to 1 Ru; N to 1 Ru; O to 2 Ru", "bonds_to_the_slab_Å": {"Ru1–Ru(s)": [2.53, 2.55, 2.55, 2.58], "N6–Ru(s)": [2.04, 2.19], "C7–Ru(s)": [2.15], "N12–Ru(s)": [2.09], "O17–Ru(s)": [2.03, 2.08]}, "own_bonds_Å": {"C2–N6": 1.47, "N6–C7": 1.47, "C7–C8": 1.52, "Ru1–N12": 2.11, "C7–N12": 1.5, "N12–C13": 1.48, "Ru1–O17": 2.01}, "bader_charge_e": -1.23, "bader_charges_e": {"Ru1": 0.42, "C2": 0.31, "N6": -0.96, "C7": 0.44, "C8": 0.01, "N12": -0.95, "C13": 0.3, "O17": -0.91}, "work_function_eV": {"clean": 5.2, "with_it": 3.96}, "d_band_centre_of_the_bonded_atoms_when_clean_eV": -1.38, "largest_move_of_a_slab_atom_Å": 0.15, "wavenumbers_cm-1": "112 120 130 155 162 189 212 221 226 250 264 279 305 327 337 371 397 428 486 524 569 656 718 810 993 997 1034 1054 1067 1071 1101 1119 1170 1337 1371 1381 1397 1409 1416 1422 1434 1442 2877 2898 2911 2947 2967 2973 2980 3004 3023", "poses_and_their_eV_above_it_on_the_structures_mesh": [["Ru to 4 Ru; N to 2 Ru; C to 1 Ru; N to 1 Ru; O to 2 Ru", 0.0], ["Ru to 4 Ru; N to 1 Ru; C to 1 Ru; N to 2 Ru; O to 2 Ru", 0.04], ["Ru to 3 Ru; N to 1 Ru (×2); O to 2 Ru", 0.43], ["Ru to 4 Ru; N to 1 Ru; C to 1 Ru; N to 2 Ru; O to 1 Ru", 0.46]], "structure_Å": "Ru1 0.00 0.00 1.55; C2 -2.47 2.48 2.76; H3 -1.74 1.94 3.38; H4 -2.04 3.45 2.47; H5 -3.38 2.67 3.34; N6 -2.79 1.70 1.55; C7 -3.18 0.31 1.76; C8 -4.31 0.14 2.76; H9 -4.73 -0.87 2.73; H10 -5.11 0.85 2.52; H11 -3.98 0.34 3.80; N12 -1.99 -0.57 1.98; C13 -2.06 -1.52 3.10; H14 -1.15 -2.14 3.10; H15 -2.13 -0.99 4.07; H16 -2.93 -2.20 3.00; O17 1.90 0.64 1.47; Ru(s) 1.13 1.43 -0.23; Ru(s) 1.07 -1.42 -0.27; Ru(s) -1.45 1.49 0.02; Ru(s) -1.53 -1.42 0.13; Ru(s) -3.73 2.67 -0.18; Ru(s) -3.75 -0.01 -0.28; Ru(s) 3.30 0.01 0.06"}, "run_times": ["a search for a fragment's poses with the learned potential PET-MAD (73 atoms): 535 s on 16 vCPUs (AMD EPYC).", "relaxations with a learned potential, and not DFT (73 atoms): 29 s on one shared H100.", "rev-vdW-DF2 relaxation of a slab, 6 runs (56 to 73 atoms): 27 to 334 s each on 16 vCPUs (AMD EPYC, Intel Xeon).", "rev-vdW-DF2 single point on a slab, with a search for lower electronic states, 3 runs (56 to 73 atoms): 19 to 386 s each on 16 vCPUs (AMD EPYC, Intel Xeon).", "r²SCAN+rVV10 single point on a slab, with a search for lower electronic states, 2 runs (56 to 73 atoms): 107 to 112 s each on 16 vCPUs (AMD EPYC).", "optB88-vdW single point on a slab, with a search for lower electronic states, 2 runs (56 to 73 atoms): 68 to 85 s each on 16 vCPUs (Intel Xeon).", "RPBE single point on a slab, with a search for lower electronic states, 2 runs (56 to 73 atoms): 29 to 54 s each on 16 vCPUs (AMD EPYC).", "rev-vdW-DF2 force constants of an adsorbate by finite differences in the DFT code, 3 runs (73 atoms): 589 to 1,054 s each on 16 vCPUs (Intel Xeon)."]}